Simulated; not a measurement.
{"formula": "Ca2Ir2In", "space_group": "C2/c", "property": "orbital make-up of the electronic states", "method": {"name": "r²SCAN, with Löwdin's projections of the states", "program": "our DFT code", "known_error": "In our tests on 61 crystals, our DFT code and VASP agreed within 0.05 eV on a centre and 1 point on a share nine times in ten, but another choice of orbitals often changes a share by 10 to 60% of itself, and typically moves a centre by 0.1 eV, or by 0.3 for an early metal's d and 0.7 for a metal's p."}, "notes": ["Our DFT code projects the states on free atoms' orbitals, made orthogonal by Löwdin's method, and our own script averages over energy, so counts and shares are approximate.", "A shell's centre is the mean energy of the middle 80% of its filled states, over all its element's atoms, and its marks are the means around their 10% and 90% points. Its count includes its share of the bonds, so a formally empty shell has one too.", "Energies are from the Fermi level, and states are counted down to −12 eV, or −17 for In 5s and In 5p. A shell may have gaps between its marks, so its centre is a mean and needn't be a level. Weight in a distant band can pull a mark far out, and the centre too.", "Densities of states are of both spins, and are converged to about 5%, except beside narrow peaks and in dips. Those at the Fermi level are averaged over about 0.1 eV, so beside a steep edge they take in its tail.", "The rest of the states lies in shells that aren't named, such as most elements' outer s, or in no orbital, as between the atoms. Most metals' empty p shells aren't projected on, so their neighbours' counts and shares take in part of that weight.", "The empty d shell of Ca is projected on for the shares, and not for the counts.", "The d shell of Ca is wide enough to take in part of the neighbours' states, so its weight at the Fermi level can be too high.", "These states are calculated without spin–orbit coupling, which would split In 5p and Ir 5d."], "values": {"filled_shells": {"Ir 5d": {"electrons_per_atom": 8.4, "centre_eV": -2.07, "lower_mark_eV": -3.6, "upper_mark_eV": -0.7}, "In 5s": {"electrons_per_atom": 1.4, "centre_eV": -5.73, "lower_mark_eV": -7.2, "upper_mark_eV": -1.6}, "In 5p": {"electrons_per_atom": 2.4, "centre_eV": -2.55, "lower_mark_eV": -4.6, "upper_mark_eV": -0.6}}, "states_at_the_fermi_level_per_eV_per_atom": 0.58, "mean_states_per_eV_per_atom_in_ranges_from_the_fermi_level": {"−1.5 to 0 eV": 1.05, "−0.3 to 0 eV": 0.83, "0 to 0.3 eV": 0.43, "0 to 1.5 eV": 0.41}, "shares_at_the_fermi_level_percent": {"Ir 5d": 54, "In 5p": 17, "Ca 3d": 12, "In 5s": 2, "the rest": 14}, "states_at_the_fermi_level_per_eV_per_atom_of_its_element": {"Ca 3d": 0.18, "Ir 5d": 0.79, "In 5s": 0.046, "In 5p": 0.5}}, "structure": {"cell": {"a": 10.205, "b": 5.668, "c": 7.988, "beta": 104.1}, "sites": [["Ca", "8f", 0.1473, 0.1458, 0.1457], ["Ir", "8f", 0.144, 0.345, 0.5103], ["In", "4e", 0, 0.6178, 0.25]], "relaxed_in": "r²SCAN", "starting_structure": "a calculated one, made by putting other elements into a structure from the Materials Project or the Crystallography Open Database and relaxing it with the learned potential PET-OMat"}, "ground_state": {"method": "r²SCAN", "program": "our DFT code", "energy_above_hull_meV_per_atom": 33, "magnetic_order": "none"}, "notes_on_the_results": {"notes": ["Within 1.5 eV of the Fermi level the density of states, per eV and atom and averaged over about 0.1 eV, is highest (2.01) at −1.35 eV. It stays above half of that from −2.48 to −0.98 eV, which reaches beyond those 1.5 eV. Within 1.5 eV of the Fermi level it is lowest (0.20) at +0.60 eV.", "The remaining notes are on the crystal's structure and ground state.", "Another structure of this formula, one from Alexandria in space group Immm, lies 21 meV per atom below the crystal."]}, "run_times": {"this_property": ["Our DFT code, r²SCAN single point with density of states, 2 runs (10 atoms, 245 k-points, 1,764-point k-mesh for the density of states): 49 to 50 s each on 16 vCPUs (AMD EPYC).", "Of these, the runs added for the analysis of the shells (methods run: r²SCAN) used 13 vCPU-minutes.", "Of these, the runs added for the analysis of the Fermi level (methods run: r²SCAN) used 13 vCPU-minutes.", "A calculation may also rest on runs that weren't added for it."]}}